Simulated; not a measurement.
{"formula": "La3NiPd2", "space_group": "P2_1/m", "property": "relaxed structure and formation energy", "method": {"name": "r²SCAN", "program": "dft", "known_error": "On alloys and other crystals with few anions or none in our tests, it missed measured formation enthalpies by 0.05 eV per atom and volumes by 1.5% on average. Its competing phases and elements may have used any of our builds. Put on one zero, their energies agreed within 0.13 meV per atom in nine of ten, but about one magnetic run in fifty ended in another state."}, "notes": ["A learned potential took the relaxation's first steps, and DFT finished it. No distortion of lower symmetry was looked for, except any that an order of spins or orbitals brings, so the crystal may be unstable against one.", "The hull is built from a list of measured and predicted phases of these elements, in the same method. Most of those were relaxed by a learned potential and then loosely by DFT, which in a few left the potential's cell as it was.", "In our tests the cohesive energies of 22 transition metals missed by 0.4 eV per atom on average, and a compound carries its elements' errors in proportion.", "The states at the Fermi level are averaged over about 0.1 eV.", "A label such as La1 counts that element's sites, in the structure's order.", "The formation energy is relative to double hcp La, ferromagnetic fcc Ni and fcc Pd (ferromagnetic in r²SCAN, unlike the real metal; the moments lower that metal by about 10 meV per Pd atom).", "Our list of phases has no other structure of this formula, so none was compared."], "structure": {"cell": {"a": 5.83, "b": 4.54, "c": 11.262, "beta": 96.65}, "sites": [["La", "2e", 0.1021, 0.25, 0.2825], ["La", "2e", 0.2453, 0.25, 0.961], ["La", "2e", 0.3851, 0.25, 0.6256], ["Ni", "2e", 0.7267, 0.25, 0.8629], ["Pd", "2e", 0.5796, 0.25, 0.1909], ["Pd", "2e", 0.8547, 0.25, 0.5307]], "relaxed_in": "r²SCAN", "before_relaxation": {"source": "a guess, made by putting other elements into another crystal's structure, and relaxing or resizing it with learned potentials", "space_group": "P2_1/m", "cell": {"a": 5.756, "b": 4.657, "c": 11.126, "beta": 97.08}, "sites": [["La", "2e", 0.095, 0.25, 0.2832], ["La", "2e", 0.2454, 0.25, 0.9601], ["La", "2e", 0.3913, 0.25, 0.6253], ["Ni", "2e", 0.7243, 0.25, 0.8613], ["Pd", "2e", 0.5775, 0.25, 0.1926], ["Pd", "2e", 0.858, 0.25, 0.5283]]}}, "values": {"formation_energy_eV_per_atom": -0.632, "energy_above_hull_meV_per_atom": 18, "cohesive_energy_eV_per_atom": 4.74, "band_gap_eV": 0.0, "states_at_fermi_level_per_eV_per_atom": 0.75, "unenhanced_sommerfeld_coefficient_mJ_per_K2_per_mol_of_atoms": 1.76, "density_g_per_cm3": 7.72, "volume_Å3_per_atom": 24.68, "magnetic_order": "none", "dimensions_of_bonding": 3, "is_polar": false, "nearest_neighbours_Å": {"Ni–Pd": 2.91, "Pd–Pd": 2.96, "La–Ni": 3.01, "La–Pd": 3.05}, "neighbours": {"La1": "2 Ni at 3.03 Å, 5 Pd at 3.08 to 3.29 Å and 8 La at 3.80 to 4.02 Å", "La2": "4 Ni (2 at 3.01, 1 at 3.10 and 1 at 3.13 Å), 3 Pd (1 at 3.06 and 2 at 3.09 Å) and 8 La at 3.76 to 3.96 Å", "La3": "6 Pd at 3.05 to 3.15 Å, 1 Ni at 3.14 Å and 8 La at 3.80 to 4.02 Å", "Ni": "2 Pd at 2.91 Å and 7 La at 3.01 to 3.14 Å", "Pd1": "2 Ni at 2.91 Å and 7 La at 3.06 to 3.10 Å", "Pd2": "2 Pd at 2.96 Å and 7 La at 3.05 to 3.29 Å"}, "lowest_mixture_of_other_formulas": [{"formula": "LaPd", "space_group": "Cmcm", "share_of_atoms": 0.667, "formation_energy_eV_per_atom": -0.844, "structure_is_from": "the Materials Project"}, {"formula": "LaNi", "space_group": "Cmcm", "share_of_atoms": 0.333, "formation_energy_eV_per_atom": -0.264, "structure_is_from": "the Materials Project"}], "energy_above_that_mixture_meV_per_atom": 18}, "notes_on_the_results": {"notes": ["The relaxed crystal is itself among the listed phases, one built by analogy with a form of Dy₃NiPd₂.", "No lower state came from starting with parallel or opposed spins."]}, "run_times": {"relaxation_and_ground_state": ["The learned potential PET-OMat, first guess at the structure, which DFT may not use (12 atoms): 10 s on 4 vCPUs (Intel Xeon).", "r²SCAN single point, 2 runs (12 atoms): 25 s (120 k-points, light settings) and 35 s (36 k-points, spin-polarised) on 4 vCPUs (AMD EPYC).", "r²SCAN single point, 10 runs (12 atoms): from 13 s to 25 s (both of those: 120 k-points, spin-polarised, light settings) on 16 vCPUs (AMD EPYC), summing to 3.0 min.", "r²SCAN relaxation (12 atoms, 144 k-points, 5 steps): 21 s on 16 vCPUs (AMD EPYC).", "r²SCAN single point with band energies (12 atoms, 168 k-points, bands at 225 k-points): 26 s on 16 vCPUs (AMD EPYC).", "Together these used 65 vCPU-minutes."]}}